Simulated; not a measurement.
{"formula": "Tb4N2Se3", "space_group": "C2/m", "property": "relaxed structure and formation energy", "method": {"name": "r²SCAN", "program": "our DFT code", "known_error": "On compounds of trivalent lanthanides with 4f in the core in our tests, it missed measured volumes by 1.5% and five formation enthalpies by 0.1 eV per atom on average. Its competing phases and elements may have used one too. Put on one zero, their energies agreed within 0.13 meV per atom in nine of ten, but about one magnetic run in fifty ended in another state."}, "notes": ["A learned potential took the relaxation's first steps, and DFT finished it. No distortion of lower symmetry was looked for, except any that an order of spins or orbitals brings, so the crystal may be unstable against one.", "The hull is built from a list of measured and predicted phases of these elements, in the same method. Most of those were relaxed by a learned potential and then loosely by DFT, which in a few left the potential's cell as it was.", "A label such as Tb1 counts that element's sites, in the structure's order.", "Tb is calculated as trivalent, with its 4f electrons held in the core, so their moment and levels are left out. Its PAW file is pslibrary's, regenerated with an added f projector that was set by agreement with VASP.", "Holding 4f in the core leaves false steps in formation energy from one lanthanide to the next. The energy above the hull mostly cancels these steps. A frozen 4f shell overstates the lanthanides' contraction. In our r²SCAN tests against measured cells, insulators' volumes were typically 2% too large with Pr or Nd and 1 to 2% too small with Dy to Tm, against 0.5% too large with Y, La or Lu.", "The gap in r²SCAN is typically 20 to 30% too narrow, by our tests."], "structure": {"cell": {"a": 13.35, "b": 3.936, "c": 10.29, "beta": 129.61}, "sites": [["Tb", "4i", 0.2433, 0, 0.3596], ["Tb", "4i", 0.4422, 0, 0.1516], ["N", "4i", 0.352, 0, 0.6378], ["Se", "2a", 0, 0, 0], ["Se", "4i", 0.166, 0, 0.7721]], "relaxed_in": "r²SCAN", "before_relaxation": {"source": "a measured one from the Crystallography Open Database", "space_group": "C2/m", "cell": {"a": 13.336, "b": 3.943, "c": 10.301, "beta": 130.1}, "sites": [["Tb", "4i", 0.245, 0, 0.3592], ["Tb", "4i", 0.4405, 0, 0.1484], ["N", "4i", 0.3511, 0, 0.6398], ["Se", "2a", 0, 0, 0], ["Se", "4i", 0.166, 0, 0.7722]]}}, "values": {"formation_energy_eV_per_atom": -2.123, "energy_above_hull_meV_per_atom": 0, "band_gap_eV": 1.66, "gap_is_direct": false, "least_direct_gap_eV": 1.73, "density_g_per_cm3": 7.18, "volume_Å3_per_atom": 23.15, "magnetic_order_without_4f_moments": "none", "dimensions_of_bonding": 3, "is_polar": false, "nearest_neighbours_Å": {"Tb–N": 2.16, "Tb–Se": 2.83}, "neighbours": {"Tb1": "3 N (1 at 2.24 and 2 at 2.35 Å) and 3 Se (1 at 2.99 and 2 at 3.04 Å)", "Tb2": "1 N at 2.16 Å and 5 Se (2 at 2.83, 2 at 2.90 and 1 at 3.24 Å) [TbNSe₅ octahedron, uneven bonds, angles 81 to 106°]", "N": "4 Tb (1 at 2.16, 1 at 2.24 and 2 at 2.35 Å)", "Se1": "6 Tb (4 at 2.90 and 2 at 2.99 Å)", "Se2": "5 Tb (2 at 2.83, 2 at 3.04 and 1 at 3.24 Å)"}, "shortest_distances_of_other_pairs_Å": {"Tb–Tb": 3.4}, "lowest_mixture_of_other_formulas": [{"formula": "Tb3NSe3", "space_group": "C2/c", "share_of_atoms": 0.778, "formation_energy_eV_per_atom": -2.153, "structure_is_by_analogy": true}, {"formula": "TbN", "space_group": "Fm-3m", "share_of_atoms": 0.222, "formation_energy_eV_per_atom": -1.939, "structure_is_from": "the Materials Project"}], "energy_above_that_mixture_meV_per_atom": -17}, "measured": ["Measured at an unlisted temperature: a = 13.336 Å, b = 3.943 Å, c = 10.301 Å and β = 130.10° (Lissner and Schleid, Zeitschrift für anorganische und allgemeine Chemie 629, 1027, 2003; COD 1534608). The relaxed volume is 0.5% larger. In the measured cell, the relaxed fractional coordinates put every atom within 0.03 Å of its measured place.", "Measured: volume 23.02 Å³/atom (diffraction)."], "notes_on_the_results": {"notes": ["Through its 3 N and 3 Se, Tb1 shares edges with 9 Tb, and corners with 4 Tb (Tb–N/Se–Tb 131 to 180°). Through its 1 N and 5 Se, Tb2 shares edges with 10 Tb, and corners with 5 Tb (Tb–N/Se–Tb 131 to 180°).", "The formation energy is relative to hcp Tb (taken without spin, though weak 5d moments would lower that metal by about 20 meV per atom in r²SCAN with 4f frozen), N₂ molecules and trigonal Se.", "Learned potentials relaxed some other structures of this formula and put them higher, and DFT didn't calculate them, so one may still be lower. The nearest are in space groups C2/c and Pnma, and are estimated to lie about 20 and 35 meV per atom higher.", "The relaxed crystal is itself among the listed phases, one from the Materials Project, and the Materials Project or the COD lists a sample in its space group.", "No moments survive from a start with parallel spins.", "The band gap is indirect, from the zone-boundary point k = (1, 0, −0.5) to a point near k = (0.7, 0, 0.15). The least direct gap lies at the zone-boundary point k = (1, 0, −0.5). Here k is in the reciprocal axes of the conventional cell."]}, "run_times": {"relaxation_and_ground_state": ["Our DFT code, r²SCAN single point, 2 runs (9 atoms): 11 s (180 k-points) and 12 s (48 k-points, spin-polarised) on 4 vCPUs (AMD EPYC).", "Our DFT code, r²SCAN relaxation (9 atoms, 48 k-points, 6 steps): 11 s on 4 vCPUs (AMD EPYC).", "Our DFT code, r²SCAN single point with band energies (9 atoms, 48 k-points, bands at 115 k-points): 8 s on 16 vCPUs (AMD EPYC).", "Our DFT code, r²SCAN single point with band energies, 3 runs (9 atoms, 48 k-points): from 7 s (bands at 20 k-points) to 9 s (bands at 10 k-points) on 4 vCPUs (AMD EPYC), summing to 24 s.", "Together these used 6.0 vCPU-minutes."]}}